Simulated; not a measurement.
{"formula": "Sr3Ir4Ga4", "space_group": "I-43m", "property": "dilute substitutional solute", "of": {"solute": "Sn"}, "method": {"name": "r²SCAN supercell, relaxed in a fixed cell and corrected for its strain", "program": "dft", "known_error": "In pure non-magnetic metals, plain r²SCAN missed 22 measured heats of solution by 0.13 eV on average and up to 0.5, 32 changes of volume by 0.6 Å³ and up to 3.8, with transition metals' the worst, and 18 bindings with a vacancy by 0.07 eV and up to 0.2, and all three heats at saturation were 0.3 to 0.7 eV too high; no compound was checked."}, "notes": ["One atom of Sn took the place of one of Ga or Ir or Sr in a supercell of 55 atoms that repeats every 11.0 Å, and the atoms were relaxed in the fixed cell. Each of three unlike sites was calculated.", "The values leave out spin–orbit coupling."], "values": {"replaces": "Ga", "heat_of_solution_from_its_element_eV": -0.83, "chemical_potential_of_the_replaced_atom_for_that_heat_from_its_element_eV": -1.1, "heat_of_solution_at_saturation_eV": 0.88, "change_of_volume_Å3_per_solute_atom": 8.9}, "structure": {"cell": {"a": 7.75}, "sites": [["Sr", "6b", 0, 0.5, 0.5], ["Ir", "8c", 0.1279, 0.1279, 0.1279], ["Ga", "8c", 0.3086, 0.3086, 0.3086]], "relaxed_in": "r²SCAN", "starting_structure": "a calculated one from the Materials Project"}, "ground_state": {"method": "r²SCAN", "program": "dft", "energy_above_hull_meV_per_atom": 6, "magnetic_order": "none"}, "notes_on_the_results": {"notes": ["Its heat of solution on Ga is −0.83 eV, counted from grey Sn (space group Fd-3m), so dissolving it gives off heat. That is for the growth of the host that favours the solute most, with a chemical potential, counted from the element at 0 K, of −1.10 eV for Ga, in equilibrium with solid SrIrGa from OQMD and solid SrIr (structure by analogy). The heat would be −0.09 eV on Ir and 1.32 eV on Sr, in the growth that favours each. So those differences needn't be site preferences. The Sn prefers the site of Ga to that of Ir by 1.08 eV where the host is grown poorest in Ga, and the site of Ga to that of Ir by 0.40 eV where it is poorest in Ir or Sr. At saturation the heat on Ga is 0.88 eV, with chemical potentials, counted from the elements at 0 K, of −1.71 eV for Sn and −1.10 eV for Ga, in equilibrium with solid SrIr₂Ga₂ (structure by analogy), solid SrIrGa from OQMD, solid Sr₂Sn from the Materials Project and solid SrIr (structure by analogy). That heat depends on how stable solid SrIr₂Ga₂, solid SrIrGa and solid SrIr really are, for which only a predicted structure was used. The higher the heat at saturation, the less dissolves. r²SCAN puts grey tin about 0.1 eV too low beside the metal, which raises a heat that is counted from it.", "With the Sn on Ga, relaxing moves the nearest atoms: 4 Ir by 0.04 to 0.15 Å outwards. The Sn ends 0.05 Å off the site, and as nearest neighbours has 4 Ir at 2.52 to 2.66 Å. By the cell's stress and the host's bulk modulus, each atom of Sn would swell the crystal by 8.9 Å³, or 42% of a mean atom's volume. For the fixed cell's strain, 0.02 eV has been taken off its energy there. This state has no moments, and no run started with one on the solute.", "On Ir the Sn would change the volume by +14.1 Å³, and has 4 Ga at 2.63 to 2.78 Å and 3 Ir at 2.79 Å. On Sr it would change the volume by −6.9 Å³, and has 4 Ir at 3.00 Å, 8 Ga at 3.12 to 3.88 Å and 4 Sr at 3.63 Å.", "No site between the atoms was calculated. Each cell was relaxed again after the Sn had been pushed 0.3 Å off its place, so that no symmetry could hold it. That gained no more than 0.02 eV. A lower form may still have been missed. Zero-point motion and the entropy of vibrations are left out."]}, "run_times": {"this_property": ["Choice of a supercell: 2 s on 16 vCPUs (AMD EPYC).", "r²SCAN single point, 9 runs: from 47 s (11 atoms, 810 k-points) to 4.3 min (55 atoms, 162 k-points) on 16 vCPUs (AMD EPYC), summing to 18 min.", "r²SCAN relaxation in a fixed cell, 9 runs (55 atoms, 16 k-points): from 47 s (4 steps) to 96 s (5 steps) on 16 vCPUs (AMD EPYC), summing to 9.7 min.", "Together these used 7.4 vCPU-hours.", "Its runs, timed or not, include those on the perfect crystal, but not any shared ones behind its elements' energies and its competing phases."]}}